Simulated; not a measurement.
{"material": "amorphous SiO₂/largely crystalline HfO₂ with an oxide layer of 75% Na and 25% Ga", "family": "dipole layers between amorphous silica and largely crystalline hafnia", "design": {"dopant": "Ga", "codopant": "Na", "share": 75}, "added_cations_1e14_per_cm2": {"Ga": 1.81, "Na": 5.44}, "method": "Learned potentials made this structure. NEP89 quenched the two films, and PET-MAD relaxed them, and then, with every mass set to 25 u, melted the middle of the stack at 5000 K, held it at 3200 K for 4.5 ps, cooled it to 1400 K in 9 ps and then to 100 K, and relaxed it. r²SCAN at 500 eV (PAW, Γ point, dipole correction) then relaxed it for up to 12 steps, towards 0.12 eV/Å. Atoms tagged 0 stayed where the potentials put them, and those tagged 2 moved as one body. The undoped stacks' and crystalline oxides' values were calculated beforehand in the DFT code, with the same PAW files. A threshold shift is the vacuum step of a blank, which is the same stack with a layer of HfO₂, less this stack's.", "check_against_measurements": "This method missed its check: for six elements, differences between mean shifts were 0.32 V off, where 0.25 was allowed and predicting no change gives 0.44. That supports a large change's direction, and not its size. The other quantities are unchecked. No measured shift was compared for Ga. No measured shift was compared for Na.", "limits": "There is no silicon channel, gate metal or fixed charge, and the layer was put at the interface by hand. The potentials have no explicit long-range electrostatics. PET-MAD's energies favour large dipoles more than r²SCAN's do, so it probably exaggerates differences between layers. The slab's free faces can set its gap. The melt's height is fixed by an assumed volume for each oxide, which the added thickness mostly repeats.", "note": "This is one small glass. Its step scatters from glass to glass by 0.6 to 1.2 V, depending on the layer, so only the mean of many is a prediction. A state's shares are as the DFT code divides it among the atoms, and another division would give other shares.", "zero_of_the_shifts": "The blank only adds HfO₂ to HfO₂, which should shift nothing, yet its vacuum step lies 0.26 ± 0.05 V from that of the stack with no layer, for an unknown cause. So the zero of these shifts is unsure by about that much, and those from the blank were mostly more negative than the measured ones.", "threshold_shift_of_all_cells_V": {"mean": -1.174, "standard_error": 0.081, "cells": 125, "mean_from_the_stack_with_no_layer": -0.91}, "r2SCAN": {"vacuum_step_hafnia_less_silica_eV": 0.648, "slab_gap_eV": 2.832, "highest_filled_state_shares": {"Si": 0.0, "O": 0.92, "Hf": 0.05, "Na": 0.03, "Ga": 0.0}, "lowest_empty_state_shares": {"Si": 0.25, "O": 0.61, "Hf": 0.04, "Na": 0.06, "Ga": 0.04}, "threshold_shift_V": -2.74, "largest_force_left_eV_per_angstrom": 0.062, "dopants": {"Ga": {"effective_coordination_number": 4.16, "oxygen_bond_angstrom": 1.887, "share_of_its_oxygens_on_Si": 0.22, "share_of_its_oxygens_on_Hf": 0.89}, "Na": {"effective_coordination_number": 3.81, "oxygen_bond_angstrom": 2.344, "share_of_its_oxygens_on_Si": 0.36, "share_of_its_oxygens_on_Hf": 0.73}}, "Si_O_Si_bridges": 45, "oxygens_on_one_Si": 6, "O_O_bonds": 0}, "structure_from_the_learned_potentials": {"cell_angstrom": [10.5, 10.5, 28.0], "elements": "Si O Si Si Si O O O O Si O O Si O O O O O Si O O Si O O Si Si O Si O Si O O O O Si O O Si O Si O O O Si Si O Si Si Si O Si O O O Si O O O O O O O O Si O O O O O Si O O O Hf Hf Hf Hf Hf Hf O Hf O Hf O O O O O Hf Hf O O O O Hf O O O Hf O O O O O Hf O O O O Hf Hf Hf Hf O O O O O O O O Hf O Hf O O O Hf O O O O Hf O O O O Hf O Hf O O Hf O Na O Na Ga O O Na O Na Na Ga Na O O", "tags": "11110110001110111110001100100110001001000111100100111100011001000011011112122121111121212221122221111212121121221211221111211221112211222222122211111111111111", "positions_angstrom": [[10.308, 8.451, 11.196], [10.005, 10.031, 11.552], [5.348, 6.92, 13.08], [2.188, 7.264, 9.489], [8.864, 7.868, 6.285], [10.28, 2.033, 11.759], [1.854, 5.913, 10.318], [5.533, 2.681, 6.623], [7.373, 4.471, 5.983], [2.384, 2.802, 8.838], [2.457, 9.121, 13.721], [9.254, 3.957, 10.251], [4.978, 4.388, 11.665], [10.433, 10.126, 8.513], [4.29, 9.634, 10.158], [8.802, 1.142, 9.754], [9.257, 8.025, 10.055], [3.26, 1.63, 9.654], [7.932, 7.494, 9.313], [9.747, 3.645, 5.334], [7.304, 3.575, 8.427], [9.928, 2.061, 5.714], [5.646, 5.356, 12.809], [9.984, 7.576, 12.506], [4.35, 5.27, 8.742], [6.373, 3.944, 7.133], [1.398, 8.337, 10.63], [0.784, 9.171, 7.501], [3.167, 4.187, 8.623], [2.033, 5.335, 11.838], [0.726, 4.397, 12.028], [6.188, 0.344, 5.604], [8.029, 0.079, 7.449], [1.421, 7.861, 8.187], [0.09, 3.387, 10.943], [2.064, 2.247, 7.375], [4.922, 0.519, 7.956], [6.21, 1.479, 12.058], [10.311, 8.581, 6.364], [8.949, 4.845, 6.115], [3.718, 6.763, 8.822], [2.064, 6.472, 12.951], [8.538, 9.49, 14.322], [8.488, 4.554, 8.975], [4.568, 0.65, 9.522], [1.906, 10.106, 6.818], [2.13, 1.106, 6.242], [9.186, 0.922, 11.314], [5.07, 1.144, 6.456], [5.334, 5.141, 7.474], [5.52, 8.758, 10.88], [4.775, 7.529, 11.668], [5.736, 1.152, 10.504], [7.799, 5.906, 9.525], [7.746, 10.481, 5.843], [3.649, 1.097, 5.658], [9.071, 6.394, 5.61], [5.153, 4.891, 10.132], [5.762, 3.051, 12.041], [9.815, 1.931, 7.343], [0.899, 1.515, 5.243], [6.298, 9.55, 12.017], [9.45, 4.824, 7.672], [9.256, 0.728, 8.282], [8.181, 7.773, 7.77], [7.981, 8.925, 5.404], [3.365, 4.39, 11.946], [7.839, 1.249, 12.136], [8.751, 1.072, 5.126], [2.566, 7.582, 14.088], [6.556, 8.208, 9.766], [1.093, 3.036, 9.734], [3.405, 8.915, 17.121], [7.097, 9.242, 22.445], [5.232, 7.813, 17.332], [8.847, 6.658, 21.346], [5.344, 1.406, 21.343], [3.61, 5.048, 18.73], [5.345, 6.656, 21.347], [6.923, 6.54, 17.119], [6.994, 5.151, 18.737], [7.01, 3.782, 17.116], [6.608, 9.689, 14.086], [3.694, 6.422, 17.218], [1.844, 0.037, 22.814], [0.16, 6.071, 17.327], [0.1, 5.249, 20.866], [1.839, 9.118, 19.004], [0.096, 9.245, 22.445], [1.845, 6.656, 21.35], [0.092, 10.499, 20.861], [1.868, 1.157, 19.214], [8.618, 3.868, 19.164], [3.593, 10.494, 20.859], [0.096, 3.992, 22.447], [7.096, 2.519, 21.055], [1.843, 2.843, 22.871], [5.34, 6.47, 19.193], [8.953, 7.331, 17.256], [3.865, 3.75, 17.102], [8.788, 6.404, 19.111], [8.847, 8.094, 22.872], [0.838, 0.725, 16.873], [5.345, 0.035, 22.816], [7.058, 10.407, 18.755], [0.096, 7.775, 21.055], [1.742, 3.397, 15.41], [8.99, 6.651, 15.265], [8.843, 0.035, 22.82], [3.518, 10.332, 18.679], [8.847, 1.407, 21.345], [3.596, 9.242, 22.444], [0.312, 10.404, 18.59], [1.845, 8.096, 22.874], [5.303, 1.186, 19.233], [5.68, 0.948, 13.514], [7.097, 10.492, 20.86], [3.595, 7.768, 21.058], [7.103, 1.302, 17.29], [5.734, 9.068, 15.707], [5.346, 9.219, 18.745], [5.353, 2.528, 17.665], [0.095, 2.527, 21.052], [1.849, 2.532, 17.067], [7.974, 8.953, 17.898], [7.096, 7.769, 21.056], [8.842, 5.285, 22.817], [1.827, 7.586, 17.542], [8.947, 0.973, 19.097], [0.02, 8.688, 17.307], [5.346, 2.843, 22.869], [3.592, 5.242, 20.864], [10.499, 4.732, 18.789], [5.357, 3.895, 19.142], [7.093, 5.243, 20.861], [3.594, 2.52, 21.056], [5.343, 5.284, 22.819], [3.594, 3.991, 22.447], [8.847, 2.843, 22.873], [1.843, 1.408, 21.342], [1.952, 6.409, 19.216], [5.346, 8.094, 22.87], [7.096, 3.991, 22.445], [1.845, 5.286, 22.826], [0.255, 9.863, 15.19], [10.232, 3.161, 17.388], [0.355, 5.175, 15.193], [8.779, 7.72, 13.858], [1.798, 7.165, 15.431], [3.715, 1.213, 17.159], [7.169, 5.188, 15.299], [6.759, 7.54, 13.599], [2.358, 10.128, 11.746], [3.323, 4.975, 15.329], [8.529, 2.536, 17.836], [3.642, 10.33, 15.336], [1.855, 3.899, 18.689], [4.191, 7.066, 14.211]]}, "structure_after_r2SCAN": {"cell_angstrom": [10.5, 10.5, 28.0], "elements": "Si O Si Si Si O O O O Si O O Si O O O O O Si O O Si O O Si Si O Si O Si O O O O Si O O Si O Si O O O Si Si O Si Si Si O Si O O O Si O O O O O O O O Si O O O O O Si O O O Hf Hf Hf Hf Hf Hf O Hf O Hf O O O O O Hf Hf O O O O Hf O O O Hf O O O O O Hf O O O O Hf Hf Hf Hf O O O O O O O O Hf O Hf O O O Hf O O O O Hf O O O O Hf O Hf O O Hf O Na O Na Ga O O Na O Na Na Ga Na O O", "tags": "11110110001110111110001100100110001001000111100100111100011001000011011112122121111121212221122221111212121121221211221111211221112211222222122211111111111111", "positions_angstrom": [[10.394, 8.48, 11.138], [10.057, 10.057, 11.479], [5.405, 7.024, 12.996], [2.204, 7.273, 9.477], [8.864, 7.868, 6.285], [10.293, 2.052, 11.751], [1.811, 5.918, 10.264], [5.533, 2.681, 6.623], [7.373, 4.471, 5.983], [2.384, 2.802, 8.838], [2.496, 9.249, 13.452], [9.261, 3.962, 10.248], [4.998, 4.429, 11.643], [10.433, 10.126, 8.513], [4.312, 9.667, 10.105], [8.805, 1.161, 9.743], [9.329, 8.027, 10.012], [3.242, 1.623, 9.648], [7.976, 7.511, 9.319], [9.747, 3.645, 5.334], [7.304, 3.575, 8.427], [9.928, 2.061, 5.714], [5.589, 5.427, 12.799], [10.117, 7.583, 12.426], [4.35, 5.27, 8.742], [6.373, 3.944, 7.133], [1.481, 8.388, 10.578], [0.784, 9.171, 7.501], [3.167, 4.187, 8.623], [2.068, 5.341, 11.779], [0.747, 4.429, 12.006], [6.188, 0.344, 5.604], [8.029, 0.079, 7.449], [1.421, 7.861, 8.187], [0.103, 3.407, 10.943], [2.064, 2.247, 7.375], [4.922, 0.519, 7.956], [6.227, 1.535, 12.012], [10.311, 8.581, 6.364], [8.949, 4.845, 6.115], [3.718, 6.763, 8.822], [2.231, 6.522, 12.817], [8.694, 9.551, 14.163], [8.487, 4.561, 8.982], [4.576, 0.681, 9.514], [1.906, 10.106, 6.818], [2.13, 1.106, 6.242], [9.21, 0.935, 11.302], [5.07, 1.144, 6.456], [5.334, 5.141, 7.474], [5.551, 8.808, 10.813], [4.838, 7.554, 11.554], [5.74, 1.247, 10.45], [7.818, 5.923, 9.532], [7.746, 10.481, 5.843], [3.649, 1.097, 5.658], [9.071, 6.394, 5.61], [5.189, 4.926, 10.106], [5.848, 3.126, 11.992], [9.815, 1.931, 7.343], [0.899, 1.515, 5.243], [6.302, 9.656, 11.917], [9.45, 4.824, 7.672], [9.256, 0.728, 8.282], [8.181, 7.773, 7.77], [7.981, 8.925, 5.404], [3.373, 4.353, 11.831], [7.859, 1.262, 12.119], [8.751, 1.072, 5.126], [2.632, 7.736, 13.903], [6.618, 8.27, 9.725], [1.087, 3.038, 9.722], [3.514, 9.079, 16.862], [7.21, 9.432, 22.162], [5.311, 7.936, 17.15], [8.96, 6.848, 21.063], [5.457, 1.596, 21.06], [3.696, 5.206, 18.465], [5.458, 6.846, 21.064], [7.016, 6.706, 16.87], [7.1, 5.31, 18.473], [7.123, 3.942, 16.847], [6.754, 9.8, 13.966], [3.764, 6.576, 16.955], [1.956, 0.227, 22.532], [0.274, 6.254, 17.106], [0.213, 5.44, 20.584], [1.942, 9.309, 18.738], [0.209, 9.435, 22.163], [1.958, 6.846, 21.068], [0.205, 10.689, 20.579], [1.975, 1.348, 18.917], [8.724, 4.029, 18.879], [3.706, 10.684, 20.576], [0.209, 4.183, 22.165], [7.21, 2.71, 20.773], [1.956, 3.033, 22.588], [5.435, 6.651, 18.916], [9.05, 7.496, 17.032], [3.965, 3.916, 16.83], [8.886, 6.572, 18.849], [8.96, 8.284, 22.59], [0.956, 0.886, 16.589], [5.458, 0.225, 22.533], [7.159, 10.589, 18.48], [0.21, 7.965, 20.773], [1.885, 3.511, 15.089], [9.072, 6.676, 15.088], [8.956, 0.226, 22.537], [3.624, 10.514, 18.404], [8.96, 1.597, 21.062], [3.709, 9.433, 22.161], [0.414, 10.597, 18.316], [1.958, 8.286, 22.591], [5.415, 1.373, 18.938], [5.671, 1.012, 13.444], [7.21, 10.683, 20.577], [3.708, 7.959, 20.775], [7.214, 1.459, 16.98], [5.877, 9.198, 15.527], [5.449, 9.406, 18.49], [5.46, 2.705, 17.384], [0.208, 2.717, 20.77], [1.972, 2.687, 16.778], [8.081, 9.126, 17.662], [7.209, 7.959, 20.774], [8.955, 5.475, 22.534], [1.913, 7.772, 17.315], [9.059, 1.173, 18.805], [0.102, 8.864, 17.068], [5.458, 3.033, 22.587], [3.705, 5.432, 20.581], [10.601, 4.894, 18.535], [5.464, 4.074, 18.856], [7.206, 5.433, 20.579], [3.708, 2.71, 20.773], [5.456, 5.474, 22.537], [3.707, 4.181, 22.164], [8.96, 3.034, 22.59], [1.956, 1.598, 21.059], [2.068, 6.58, 18.958], [5.459, 8.284, 22.588], [7.209, 4.181, 22.162], [1.958, 5.476, 22.544], [0.406, 9.973, 14.962], [10.339, 3.354, 17.076], [0.393, 5.213, 15.069], [8.873, 7.777, 13.731], [1.816, 7.353, 15.212], [3.826, 1.379, 16.87], [7.245, 5.3, 15.084], [6.851, 7.623, 13.426], [2.303, 10.372, 11.599], [3.395, 5.156, 15.106], [8.642, 2.706, 17.531], [3.77, 10.496, 15.072], [1.951, 4.069, 18.394], [4.266, 7.304, 14.106]]}, "run_times": ["melt and quench of 2 cells with the learned potential PET-MAD, 64 runs (158 atoms): 2,685 to 6,241 s each on 4 vCPUs (AMD EPYC, Intel Xeon).", "r²SCAN relaxation, 125 runs (158 atoms): 138 to 780 s each on 16 vCPUs (AMD EPYC, Intel Xeon).", "HSE06 single point, 4 runs (158 atoms): 514 to 1,085 s each on 16 vCPUs (AMD EPYC, Intel Xeon)."]}